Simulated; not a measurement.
{"formula": "Ba5Hf4S13", "space_group": "I4/mmm", "property": "Seebeck coefficient against doping and temperature", "of": {"carriers": "electrons"}, "method": {"name": "Boltzmann equation at a constant relaxation time, on HSE06's bands with spin–orbit coupling, as our own script fitted them to its levels and r²SCAN's", "program": "The DFT code and BoltzTraP2 26.3.1", "known_error": "In our tests on 16 doped crystals with gaps under 1 eV in r²SCAN, it missed 66 measured coefficients by 20 μV/K in the median, and nine in ten by under 70. Our checks add no k-points between the lines that a note describes, so a value can occasionally be off by several times what they show, above all where many bands cross near an edge, as in a supercell."}, "notes": ["Each mass is that of one parabolic band with as many electrons and the same conductivity or Seebeck coefficient.", "While one sign of carrier conducts, the coefficient depends on how the relaxation time changes with energy, and not on its length. The second set of values has scattering in proportion to the density of states, which in doped crystals missed measurements by more, nearly always falling short, and sometimes had the wrong sign.", "Doping only moves the Fermi level in the static crystal's bands, which is crude at 10²¹ per cm³. Phonon drag and polarons are left out, and whether the crystal can be so doped or so heated isn't calculated."], "caution": "Some of these results are doubtful; see the notes after them.", "structure": {"cell": {"a": 4.965, "c": 45.407}, "sites": [["Ba", "2a", 0, 0, 0], ["Ba", "4e", 0, 0, 0.1072], ["Ba", "4e", 0, 0, 0.211], ["Hf", "4e", 0, 0, 0.3339], ["Hf", "4e", 0, 0, 0.4449], ["S", "2b", 0, 0, 0.5], ["S", "4e", 0, 0, 0.2792], ["S", "4e", 0, 0, 0.3903], ["S", "8g", 0, 0.5, 0.0546], ["S", "8g", 0, 0.5, 0.1632]], "relaxed_in": "r²SCAN+rVV10", "starting_structure": "a calculated one from the Materials Project"}, "values": {"net_doping_per_cm3": [1e+18, 1e+19, 1e+20, 1e+21], "seebeck_coefficient_microvolt_per_K": {"300 K": [-415, -218, -56, null], "600 K": [-484, -287, -110, null], "900 K": [-532, -336, -152, null]}, "seebeck_coefficient_with_scattering_by_density_of_states_microvolt_per_K": {"300 K": [-402, -207, -35, null], "600 K": [-462, -264, -75, null], "900 K": [-496, -298, -105, null]}, "seebeck_coefficient_by_axis_microvolt_per_K": {"a": {"300 K": [-416, -219, -56, null], "600 K": [-484, -287, -110, null], "900 K": [-532, -335, -151, null]}, "c": {"300 K": [null, null, null, null], "600 K": [null, null, null, null], "900 K": [null, null, null, null]}}, "conductivity_over_relaxation_time_1e18_per_ohm_m_s": {"300 K": [0.098, 0.98, 8.8, null], "600 K": [0.093, 0.93, 8.7, null], "900 K": [0.089, 0.88, 8.3, null]}, "conductivity_over_relaxation_time_by_axis_1e18_per_ohm_m_s": {"a": {"300 K": [0.15, 1.5, 13, null], "600 K": [0.14, 1.4, 13, null], "900 K": [0.13, 1.3, 12, null]}, "c": {"300 K": [null, null, null, null], "600 K": [null, null, null, null], "900 K": [null, null, null, null]}}, "undoped_seebeck_coefficient_microvolt_per_K": {"900 K": -553}, "undoped_seebeck_coefficient_with_scattering_by_density_of_states_microvolt_per_K": {"900 K": -781}, "undoped_seebeck_coefficient_by_axis_microvolt_per_K": {"a": {"900 K": -558}, "c": {"900 K": null}}, "undoped_conductivity_over_relaxation_time_1e18_per_ohm_m_s": {"900 K": 0.0027}, "undoped_conductivity_over_relaxation_time_by_axis_1e18_per_ohm_m_s": {"a": {"900 K": 0.004}, "c": {"900 K": null}}, "undoped_carriers_of_each_sign_per_cm3": {"900 K": 2.6e+16}, "fermi_level_above_the_conduction_band_bottom_eV": {"300 K": [-0.07, 0.0, 0.14, null], "600 K": [-0.18, -0.05, 0.13, null], "900 K": [-0.31, -0.12, 0.11, null]}, "conductivity_mass_in_electron_masses": {"300 K": [0.29, 0.29, 0.32, null], "600 K": [0.3, 0.3, 0.32, null], "900 K": [0.32, 0.32, 0.34, null]}, "seebeck_mass_in_electron_masses": {"300 K": [0.55, 0.52, 0.41, null], "600 K": [0.47, 0.46, 0.44, null], "900 K": [0.45, 0.45, 0.45, null]}, "highest_power_factor_over_relaxation_time_1e10_W_per_m_K2_s": {"300 K": 5.0, "600 K": 11, "900 K": 19}, "doping_at_that_power_factor_per_cm3": {"300 K": 2e+19, "600 K": 5e+19, "900 K": 8e+20}, "seebeck_coefficient_at_that_power_factor_microvolt_per_K": {"300 K": -167, "600 K": -153, "900 K": -67}, "with_a_coefficient_of_at_least_100_microvolt_per_K": {"highest_power_factor_over_relaxation_time_1e10_W_per_m_K2_s": {"900 K": 19}, "doping_at_that_power_factor_per_cm3": {"900 K": 1e+20}, "seebeck_coefficient_at_that_power_factor_microvolt_per_K": {"900 K": -139}}, "gap_of_these_bands_eV": 1.37}, "ground_state": {"method": "r²SCAN+rVV10", "program": "dft", "energy_above_hull_meV_per_atom": 14, "magnetic_order": "none"}, "notes_on_the_results": {"notes": ["The bands are r²SCAN's, corrected by a fit to HSE06's own levels at 36 k-points. Near the edges the fit misses a point that is left out of it by about 4 meV, on average.", "The bands have a gap of 1.37 eV, against a gap of 0.91 eV in r²SCAN with spin–orbit coupling.", "The sums count the calculated bands' states within 1.2 eV of the band edges, with BoltzTraP2's limit on the Fermi function's argument (fd._FD_XMAX) set to 60. For the second set, our script finds the mean squared velocity at each energy in bins of 0.005 meV, on up to eight randomly shifted k-meshes.", "BoltzTraP2 interpolated the bands from 510 k-points that symmetry leaves distinct, and misses further points near the edges by about 1 meV. The crystal's lattice planes lie up to 22.7 Å apart, so each k-point near a band edge was put on a line of 16 across the zone, at right angles to those planes. As a check, the sums were repeated with lines of half as many, and with a Fourier series that is smoother from one line to the next, each time with other random shifts. That changes the given tables of Seebeck coefficients and conductivities by 2% or less, with a coefficient's size taken as at least 86 μV/K and at most 500. The values along an axis are null wherever it conducts under 2% as well as the best, since the fit's errors of a few meV can exceed the bands' own dispersion along it.", "The undoped values hang on the gap, and the coefficient above all on the assumption that electrons and holes have the same relaxation time. At 900 K they hold only for a perfect crystal, since a real one's defects can outnumber so few carriers. At 300 and 600 K so few carriers cross the gap that they aren't given.", "A Seebeck coefficient is also null where the Fermi level would lie over 0.5 eV beyond the gap, which wasn't calculated.", "The values without an axis are for grains of all orientations side by side. It can conduct under 5% as well along c as it does at best, so the coefficient there is of little use, and a few carriers of the other sign can set it.", "The highest power factor is sought among the dopings of 10¹⁷ to 10²¹ per cm³ that give the coefficient the carriers' own sign, and leave the Fermi level within 0.5 eV of the gap. At 900 K it is still rising at one of those limits. At 900 K its coefficient is under 100 μV/K in size, so the carriers' own conduction of heat would leave a poor thermoelectric.", "The remaining notes are on the crystal's structure and ground state.", "At its size, the gap in r²SCAN+rVV10 is typically 20 to 40% too narrow, by our tests, and can be under half the real one."]}, "run_times": {"this_property": ["r²SCAN single point, 2 runs (22 atoms): 17 s (25 k-points) and 24 s (81 k-points) on 4 vCPUs (AMD EPYC).", "r²SCAN single point with band energies, 2 runs (22 atoms, 49 k-points): 10 s (bands at 11 k-points) and 16 s (bands at 45 k-points) on 16 vCPUs (AMD EPYC).", "r²SCAN+SOC single point with band energies, 13 runs (22 atoms, 49 k-points): from 24 s (bands at 3 k-points) to 6.5 min (bands at 59 k-points) on 16 vCPUs, summing to 26 min.", "Gaussian-process model of a hybrid's correction to the bands, 3 runs: 1 to 2 s each on 4 vCPUs (AMD EPYC), summing to 5 s.", "HSE06+SOC single point with band energies, 5 runs (22 atoms, 25 k-points, bands at 6 k-points, light settings): 12 to 14 min each on 8 vCPUs (AMD EPYC), summing to 66 min.", "BoltzTraP2, band interpolation and Boltzmann transport, 3 runs (22 atoms, 20 bands): from 39 s (285 irreducible k-points) to 97 s (510 irreducible k-points) on 4 vCPUs (Intel Xeon), summing to 3.3 min.", "Together these used 16 vCPU-hours."]}}